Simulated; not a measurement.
{"formula": "MnCu4Zn7", "space_group": "P-1", "property": "relaxed structure and formation energy", "method": {"name": "r²SCAN", "program": "dft", "known_error": "On magnetic metals in our tests, it missed measured formation enthalpies by 0.08 eV per atom and volumes by 2% on average. Its competing phases and elements may have used any of our builds. Put on one zero, their energies agreed within 0.13 meV per atom in nine of ten, but about one magnetic run in fifty ended in another state."}, "notes": ["A learned potential took the relaxation's first steps, and DFT finished it. No distortion of lower symmetry was looked for, except any that an order of spins or orbitals brings, so the crystal may be unstable against one.", "The hull is built from a list of measured and predicted phases of these elements, in the same method. Most of those were relaxed by a learned potential and then loosely by DFT, which in a few left the potential's cell as it was.", "In our tests the cohesive energies of 22 transition metals missed by 0.4 eV per atom on average, and a compound carries its elements' errors in proportion.", "The states at the Fermi level are averaged over about 0.1 eV.", "A label such as Cu1 counts that element's sites, in the structure's order.", "The formation energy is relative to antiferromagnetic δ-Mn (lower in r²SCAN than its usual form), fcc Cu and hcp Zn.", "Our list of phases has no other structure of this formula, so none was compared.", "A non-collinear magnetic order, of which none was calculated, may be lower.", "r²SCAN can give a metal moments that are too large, or that the real one lacks, and can choose the wrong order."], "structure": {"cell": {"a": 4.616, "b": 5.266, "c": 6.6, "alpha": 78.49, "beta": 83.64, "gamma": 89.84}, "sites": [["Mn", "1a", 0, 0, 0], ["Cu", "2i", 0.1081, 0.6669, 0.3338], ["Cu", "2i", 0.3906, 0.0815, 0.6682], ["Zn", "1c", 0, 0.5, 0], ["Zn", "2i", 0.1218, 0.1616, 0.3418], ["Zn", "2i", 0.3764, 0.5845, 0.6577], ["Zn", "2i", 0.4955, 0.751, 0.008]], "relaxed_in": "r²SCAN", "before_relaxation": {"source": "a calculated one from the Alexandria database", "space_group": "P-1", "cell": {"a": 4.637, "b": 5.354, "c": 6.7, "alpha": 79.45, "beta": 83.93, "gamma": 89.19}, "sites": [["Mn", "1a", 0, 0, 0], ["Cu", "2i", 0.1076, 0.6639, 0.3335], ["Cu", "2i", 0.3862, 0.084, 0.6681], ["Zn", "1c", 0, 0.5, 0], ["Zn", "2i", 0.1205, 0.1568, 0.3388], ["Zn", "2i", 0.3795, 0.5884, 0.6577], ["Zn", "2i", 0.4959, 0.7522, 0.0091]]}}, "values": {"formation_energy_eV_per_atom": -0.069, "energy_above_hull_meV_per_atom": 55, "cohesive_energy_eV_per_atom": 2.49, "band_gap_eV": 0.0, "states_at_fermi_level_per_eV_per_atom": 0.27, "unenhanced_sommerfeld_coefficient_mJ_per_K2_per_mol_of_atoms": 0.63, "density_g_per_cm3": 8.15, "volume_Å3_per_atom": 13.02, "magnetic_order": "antiferromagnetic", "kind_of_order_is_decided_in_this_method": true, "net_moment_μB_per_formula_unit": 0.0, "dimensions_of_bonding": 3, "is_polar": false, "nearest_neighbours_Å": {"Cu–Zn": 2.55, "Mn–Cu": 2.62}, "neighbours": {"Mn": "4 Cu (2 at 2.62 and 2 at 2.64 Å) and 8 Zn (4 at 2.63, 2 at 2.67 and 2 at 2.68 Å) [cuboctahedron]", "Cu1 and Cu2": "8 Zn at 2.55 to 2.72 Å, 1 Mn at 2.62 to 2.64 Å and 3 Cu at 2.62 to 2.67 Å [anticuboctahedron]", "Zn1": "2 Cu at 2.63 Å, 2 Mn at 2.63 Å and 8 Zn (4 at 2.66, 2 at 2.68 and 2 at 2.69 Å) [cuboctahedron]", "Zn2": "6 Cu at 2.57 to 2.71 Å, 5 Zn at 2.57 to 2.71 Å and 1 Mn at 2.68 Å [anticuboctahedron]", "Zn3": "6 Cu at 2.55 to 2.72 Å and 6 Zn at 2.58 to 2.74 Å [anticuboctahedron]", "Zn4": "3 Cu (1 at 2.57, 1 at 2.61 and 1 at 2.64 Å), 7 Zn at 2.60 to 2.74 Å and 2 Mn at 2.63 and 2.67 Å [cuboctahedron]"}, "lowest_mixture_of_other_formulas": [{"formula": "Cu5Zn8", "space_group": "I-43m", "share_of_atoms": 0.843, "formation_energy_eV_per_atom": -0.126, "structure_is_from": "the Materials Project"}, {"formula": "MnZn", "space_group": "Pm-3m", "share_of_atoms": 0.13, "formation_energy_eV_per_atom": -0.111, "structure_is_from": "the Materials Project"}, {"formula": "Mn2Cu", "space_group": "I4/mmm", "share_of_atoms": 0.028, "formation_energy_eV_per_atom": -0.118, "structure_is_from": "our own calculations"}], "energy_above_that_mixture_meV_per_atom": 55}, "run_times": {"relaxation_and_ground_state": ["The learned potential PET-OMat, first guess at the structure, which DFT may not use (12 atoms): 8 s on 4 vCPUs (AMD EPYC).", "r²SCAN single point (12 atoms, 72 k-points, spin-polarised): 28 s on 4 vCPUs (AMD EPYC).", "r²SCAN single point, 14 runs (spin-polarised): from 9 s (12 atoms, 224 k-points, light settings) to 55 s (24 atoms, 320 k-points) on 16 vCPUs, summing to 6.2 min.", "r²SCAN relaxation, 3 runs (spin-polarised): from 24 s (12 atoms, 240 k-points, 5 steps) to 2.0 min (24 atoms, 140 k-points, 6 steps) on 16 vCPUs, summing to 3.5 min.", "r²SCAN single point with band energies (24 atoms, 320 k-points, bands at 388 k-points, spin-polarised): 3.2 min on 16 vCPUs (AMD EPYC).", "Together these used 3.5 vCPU-hours."]}}